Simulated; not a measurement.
{"title": "A matched pair for the selective deposition of Co: CoCp(CO)₂, with no inhibitor, on Mo(110) and on SiO₂", "precursor": "CoCp(CO)₂ [dicarbonyl(cyclopentadienyl)cobalt]", "co-reactant": "H₂ [hydrogen]", "series": ["Selective deposition: CoCp(CO)₂ [dicarbonyl(cyclopentadienyl)cobalt], with no inhibitor, on two surfaces. The first is each member in turn, and the second is amorphous SiO₂ with 4.1 OH per nm²", "Selective deposition: each precursor, with no inhibitor, on two surfaces. The first is bare Mo(110), and the second is amorphous SiO₂ with 4.1 OH per nm²"], "method": "Plane-wave PAW DFT, on periodic slabs. Learned potentials quenched any glass and proposed the poses and paths, and r²SCAN+rVV10 refined the lowest, so it gives the structures, bond lengths and charges. The other functionals' energies are single points on those structures, with hybrids only where the slab has a gap. A lower pose or path may exist, and only a few sorts of first reaction were searched.", "known_errors": "Such calculations failed our test of whether they predict a measured selectivity. A kinetic rule, which we fixed beforehand, turned their energies into a call of growth on one surface, on the other, or with no selectivity. It was right for 22 of 50 published cases (44%), where always saying “no selectivity” is right for 25. Of the 25 selective cases it got 6 and had 3 backwards, and it called 9 of the other 25 selective. Where all the functionals agreed it was right for 19 of 38. On 24 further cases it got 11, as does that same guess. This tests the slabs, the energies and that rule together, and says nothing of any one energy's accuracy. The simpler comparisons of rates that are given here weren't tested themselves, and neither they nor the methods' agreement should be read as a forecast of whether or where a film grows. Each surface is one small, ideal patch, which is taken to stay as it is. A rate is that of the most reactive site that was found, however scarce, so a face with few such sites can seem as reactive as one with many. Steps, grain boundaries, dirt, later reactions, the precursor's decomposition in the gas and the growth of nuclei are left out, so a ratio of first steps' rates isn't a film's selectivity. This method's transition states missed our check against measurements: r²SCAN+rVV10 put 18 of 19, mostly of small molecules on silicon and metals, lower against the gas than experiments do, and was off by 0.38 eV on average (76% of their mean size, or 3.7 decades in a rate at 250 °C), and rev-vdW-DF2 by 0.30 eV (59%). A second check judged r²SCAN+rVV10's mean errors by pass marks that we fixed beforehand. Its measurements are mostly of small molecules, and its desorptions mostly of weakly bound ones, near 200 K. The 55 free-energy barriers to desorption from metals were 22% off, mostly too high, which passes, but is no better than guessing one value for all (rev-vdW-DF2 was 30% off, mostly too low, and misses). Without Au and Ag r²SCAN+rVV10's error is 32%, which would miss. The 31 on bare oxides and graphite were 18% off, which passes (rev-vdW-DF2 was 29% off, and misses). The 20 prefactors of desorption were 1.5 decades off, mostly too high, which only just passes, but is no better than guessing one value for all. The 16 free-energy barriers to a first reaction on metals were 26% off, mostly too low, which misses (rev-vdW-DF2 was 26% off, mostly too low, and misses). The 14 free-energy barriers to a layer's decomposition on metals were 51% off, mostly too high, which misses, and is no better than guessing one value for all (rev-vdW-DF2 was 50% off, and misses). The worst was four times too high, in a perfect layer that left its fragments no free site, and 3 more layers gave no value. The 10 chances that a precursor reacts at a collision were 4.2 decades off, too high in 8, which misses, and is no better than guessing one value for all (rev-vdW-DF2 was 4.0 decades off, too high in 8, and misses). About half of those references are our estimates from the dose that saturates a face, whereas the calculation is for its best site. The 12 chances that H₂ or CH₄ reacts at a collision with a metal were 1.6 decades off, too high in 12, which passes (rev-vdW-DF2 was 1.0 decades off, too high in 10, and passes). The 43 full layers' densities were 27% off, which misses. On metals the outcome was right for 42 of 43 molecules that react on heating, and 18 of 27 that leave whole, which misses. Another 5 of its slowest cases hadn't ended. No rate was checked for a precursor of Mo, Ru or Hf, on a native oxide, or for any precursor on a layer. The SiO₂ slab isn't in its lowest form. The values here count from the slab as it was prepared, unless they say otherwise.", "definitions": "Energies are electronic ones, in eV, with no zero-point term. A binding energy, a top and a reaction energy count from the surface and the molecule apart, and are negative where they lie lower. A reaction's top is its highest saddle, or what stands in for one, and its products may lie higher still. Its barrier is that top above the whole molecule's bound state, as it's given. No barrier was searched between that state and the gas or a path's start, so the desorption barrier is taken as the binding's size. A reaction's values are those of the site where its path was followed, and its product may lie lower at another. A table of the fastest reaction's rates takes each method's own fastest at each temperature. A star marks what is bound to the surface, and ·H a molecule or ligand that has taken up a hydrogen.", "rates": {"about": "Rates are by transition-state theory, from each named method's energies on r²SCAN+rVV10's structures, with a value for each temperature. The spread is the range of the methods' logarithms. rev-vdW-DF2 and optB88-vdW are close kin, so their agreement shows little. Gases are ideal, with their translation, rigid rotation, symmetry number and spin. Calculated vibrations are r²SCAN+rVV10's harmonic ones, of the whole molecule and of the surface's light atoms that it engages. A small imaginary one counts as real, and any under 50 cm⁻¹ is raised to that. Estimated vibrations come from a rule of ours, which turns a gas's rigid motions into soft vibrations and is fitted to calculated ones, so their prefactors are only typical ones. On 919 calculated states, most of them outside that fit, it misses the free energy's thermal part by 12% on average (about 13-fold in a rate at 280 °C), and by far more with bulky ligands, so it's shifted to match a like calculated state where there is one. Where H₂ meets a precursor's fragment, the estimate for a top or an added product is instead the median of the like calculated ones, which misses those by 7% on average. Every site is taken to cover 0.2 nm², to match the calculated one, to ignore its neighbours and to trap each molecule that strikes it while it's empty. Desorption follows from that by detailed balance. “At once” marks a constant over kT/h, about 10¹³ s⁻¹, where this theory fails and no spread is given. A reaction's rate is how fast an unreacted site is converted for good, if that were its only reaction. A product can fall back until its by-product leaves, or until a further step uses it up, which is assumed to take a second. Only the time that a site spends unreacted is counted, so a rate can exceed that step's. An H atom that splits off an arriving molecule on a metal is assumed not to return. The rate includes the wait for a molecule, so it can't exceed the collisions, and methods that all reach that limit may still differ on the barrier. Tunnelling, other conformers and a weakly bound molecule's free gliding are left out, so the spread isn't the whole error. These are single steps on an ideal face, and not rates of growth.", "celsius": [150, 250, 350], "pressures_Pa": {"co-reactant": 100}}, "surfaces": {"Mo(110)": {"is": "bare Mo(110)", "work_function_eV": {"r²SCAN+rVV10": 4.74}}, "SiO₂": {"is": "amorphous SiO₂ with 4.1 OH per nm²", "note": "This is one patch of 1.5 nm² of one glass, whose sites differ from each other and from other patches'. It has strained small rings, and hollows about 5 Å deep.", "slab's_band_edges_from_the_vacuum_eV": {"r²SCAN+rVV10": {"highest_filled": -8.15, "lowest_empty": -1.93}, "HSE06-D3(BJ)": {"highest_filled": -9.09, "lowest_empty": -1.75}}}}, "precursor_on_the_clean_surfaces": {"Mo(110)": {"doubts": ["Some of these results are doubtful; see the notes after them."], "whole_molecule": {"held_by": "3 bonds between its Co and the face's Mo, 14 bonds between its C and the face's Mo and 4 bonds between its O and the face's Mo", "shortest_distances_Å": {"its Co to the face's Mo": 2.43, "its C to the face's Mo": 2.07, "its O to the face's Mo": 2.17}, "its_most_stretched_bond": "Co–C, by 80%", "bader_charge_of_the_bound_molecule_e": -3.2, "binding_energy_eV": {"r²SCAN+rVV10": -4.82, "rev-vdW-DF2": -4.38, "optB88-vdW": -4.07, "spread": "0.75 eV (16%)"}, "vibrations": "calculated", "desorption": {"log10_prefactor_per_second_at_250_C": 20.0, "log10_rate_constant_per_second": {"r²SCAN+rVV10": [-39.1, -27.7, -20.1], "rev-vdW-DF2": [-33.9, -23.6, -16.6], "optB88-vdW": [-30.2, -20.6, -14.1], "spread": [8.9, 7.1, 6.0]}}}, "fastest_reaction_by_r²SCAN+rVV10_at_250_C": {"equation": "CoCp(CO)₂ → C₇H₄CoO₂* + H*, by C–H scission", "doubts": ["Some of these results are doubtful; see the notes after them."], "sort": "scission of one of its C–H bonds", "lengths_at_its_top_Å": {"C–H, parting": 1.47}, "bader_charge_of_the_gas's_atoms_at_its_end_e": -3.16, "reaction_energy_eV": {"r²SCAN+rVV10": -4.91, "rev-vdW-DF2": -4.4, "optB88-vdW": -4.11, "spread": "0.80 eV (16%)"}, "vibrations": "calculated and estimated", "log10_prefactor_per_second_at_250_C": 13.3, "notes_on_the_results": {"doubts": ["By r²SCAN+rVV10 at 250 °C its H could return within a second, so its rate holds only if that H is carried off."]}}, "other_reactions": [{"equation": "CoCp(CO)₂ → Co(C₅H₅)(CO)* + CO*", "doubts": ["Some of these results are doubtful; see the notes after them."], "r²SCAN+rVV10": {"reaction_energy_eV": -4.92}, "notes_on_the_results": {"doubts": ["At 250 °C its product mostly falls back.", "Its reaction energy is that of a lower form of the product, to which no way was calculated."]}}], "notes_on_the_results": {"doubts": ["The bound molecule has a bond far longer than in the gas (Co–C, by 80%), so it's only loosely called whole. Its binding, and the barriers that count from it, are those of a molecule that has already opened or partly come apart.", "The single point of the bound molecule has a force of 0.15 eV/Å, where the run that made its structure had 0.02. That run had no spin, and the single point has moments."]}}, "SiO₂": {"cell": "1.45 nm², 101 atoms before the gas, 1×1 k-points and 540 eV", "whole_molecule": {"held_by": "1 hydrogen bond between its O and the face's H", "shortest_distances_Å": {"its O to the face's H": 2.02}, "bader_charge_of_the_bound_molecule_e": 0.07, "binding_energy_eV": {"r²SCAN+rVV10": -0.98, "rev-vdW-DF2": -0.83, "optB88-vdW": -1.13, "HSE06-D3(BJ)": -0.95, "ωB97M-V": -1.0, "spread": "0.30 eV (31%)"}, "vibrations": "calculated", "desorption": {"log10_prefactor_per_second_at_250_C": 17.5, "log10_rate_constant_per_second": {"r²SCAN+rVV10": [7.2, 9.2, 10.5], "rev-vdW-DF2": [9.1, 10.7, 11.8], "optB88-vdW": [5.5, 7.8, 9.3], "HSE06-D3(BJ)": [7.6, 9.5, 10.8], "ωB97M-V": [7.0, 9.1, 10.4], "spread": [3.6, 2.9, 2.5]}}}, "fastest_reaction_by_r²SCAN+rVV10_at_250_C": {"equation": "O–H* + CoCp(CO)₂ → O–Co(CO)₂* + CpH", "doubts": ["Some of these results are doubtful; see the notes after them."], "sort": "exchange of its C₅H₅ with the face's O–H", "lengths_at_its_top_Å": {"O–H, parting": 3.62, "H–C, forming": 1.1, "Co–O, forming": 2.19}, "vibrations": "calculated", "log10_prefactor_per_second_at_250_C": 13.1, "notes_on_the_results": {"doubts": ["Another proposed path, which might be lower, came to nothing in DFT."]}}, "other_reactions": [{"equation": "CoCp(CO)₂ → Co(C₅H₅)(CO)* + CO"}]}}, "co_reactant_on_the_clean_surface": {"Mo(110)": {"whole_molecule": {"held_by": "2 bonds between its H and the face's Mo", "shortest_distances_Å": {"its H to the face's Mo": 1.88}, "its_most_stretched_bond": "H–H, by 17%", "bader_charge_of_the_bound_molecule_e": -0.17, "binding_energy_eV": {"r²SCAN+rVV10": -0.5, "rev-vdW-DF2": -0.4, "optB88-vdW": -0.35, "spread": "0.15 eV (30%)"}, "vibrations": "calculated", "desorption": {"log10_prefactor_per_second_at_250_C": 14.5, "log10_rate_constant_per_second": {"r²SCAN+rVV10": [9.2, 10.2, 10.9], "rev-vdW-DF2": [10.3, 11.7], "optB88-vdW": [10.9, 11.6, 12.1]}}}, "fastest_reaction_by_r²SCAN+rVV10_at_250_C": {"equation": "H₂ → H* + H*", "sort": "scission of its H–H bond", "lengths_at_its_top_Å": {"H–H, parting": 1.06}, "bader_charge_of_the_gas's_atoms_at_its_end_e": -0.98, "barrier_eV": {"r²SCAN+rVV10": 0.05, "rev-vdW-DF2": 0.07, "optB88-vdW": 0.08, "spread": "0.03 eV"}, "top_eV": {"r²SCAN+rVV10": -0.45, "rev-vdW-DF2": -0.34, "optB88-vdW": -0.27, "spread": "0.18 eV (40%)"}, "reaction_energy_eV": {"r²SCAN+rVV10": -1.62, "rev-vdW-DF2": -1.41, "optB88-vdW": -1.33, "spread": "0.29 eV (18%)"}, "vibrations": "calculated"}, "log10_rate_of_the_fastest_reaction_per_site_per_second": {"r²SCAN+rVV10": [6.3, 6.2, 6.2], "rev-vdW-DF2": [6.3, 6.2, 6.1], "optB88-vdW": [6.2, 6.2, 6.1], "spread": [0.1, 0.0, 0.1]}}}, "co_reactant_on_what_the_precursor_leaves_at_250_C": {"SiO₂": {"the_fragment": "It's the product of O–H* + CoCp(CO)₂ → O–Co(CO)₂* + CpH. The fragment is taken as given. That first reaction has doubts of its own. An atom that is called the face's may be the fragment's.", "cell": "1.45 nm², 105 atoms before the gas, 1×1 k-points and 540 eV", "whole_molecule": {"held_by": "no bond or hydrogen bond, going by distances", "shortest_distances_Å": {"its H to the face's O": 2.82}, "bader_charge_of_the_bound_molecule_e": 0.0, "binding_energy_eV": {"r²SCAN+rVV10": -0.04, "rev-vdW-DF2": -0.03, "optB88-vdW": -0.05, "HSE06-D3(BJ)": -0.05, "ωB97M-V": -0.04, "spread": "0.02 eV"}, "vibrations": "calculated", "desorption": {"log10_prefactor_per_second_at_250_C": 11.8, "log10_rate_constant_per_second": {"r²SCAN+rVV10": [12.4, 12.3, 12.2], "rev-vdW-DF2": [12.5, 12.4, 12.3], "optB88-vdW": [12.3, 12.2, 12.1], "HSE06-D3(BJ)": [12.3, 12.2, 12.1], "ωB97M-V": [12.4, 12.3, 12.2], "spread": [0.2, 0.2, 0.2]}}}, "fastest_reaction_by_r²SCAN+rVV10_at_250_C": {"equation": "Co(CO)₂* + H₂ → Co(CO)(H₂)* + CO", "doubts": ["Some of these results are doubtful; see the notes after them."], "sort": "displacement of the fragment's CO", "the_same_with_the_product_settled_to_a_lower_form_which_the_rates_do_not_use_eV": {"r²SCAN+rVV10": 0.97, "rev-vdW-DF2": 1.66, "optB88-vdW": 1.59, "HSE06-D3(BJ)": 0.47, "ωB97M-V": 0.23, "spread": "1.43 eV (147%)"}, "vibrations": "calculated", "notes_on_the_results": {"doubts": ["Its energy rises all the way to its products, with no transition state.", "Another proposed path, which might be lower, came to nothing in DFT."]}}, "other_reactions": [{"equation": "Co(CO)₂* + H₂ → CoH(CO)₂* + H*, with that H on an atom that held the fragment", "r²SCAN+rVV10": {"top_eV": 0.74, "reaction_energy_eV": 0.19}, "notes_on_the_results": {"doubts": ["At 250 °C its product mostly falls back.", "A path with a saddle 0.14 eV lower was passed over, for its poorer product or its other stages."]}}]}}, "comparison": {"about": "These are calculated steps on ideal slabs, and no forecast of whether or where a film grows, even where the methods agree. A rule that we built on such steps called 22 of 50 published cases of selective deposition rightly (44%), where always saying “no selectivity” gets 25. What follows comes from the same states as the rates above. The precursor's uptake is how often an empty site gains it for at least a second. Where the bound molecule stays that long, every collision is assumed to count, less any that a calculated saddle before that state turns back. Otherwise it's the collisions times the chance of its likeliest reaction that leaves its central atom there. It has a range where a product can fall back or carry that atom off, or where the whole molecule, if it ignored its neighbours, would fill most sites but leaves within a second, as the further step that uses that state up takes a second or no time. Where r²SCAN+rVV10 has a by-product leave within that second, its calculated exit is the further step, and gives no range.", "log10_of_the_precursor's_uptake_on_Mo(110)_over_that_on_SiO₂": {"rev-vdW-DF2": [18.4, 15.8, 13.9], "optB88-vdW": [14.1, 12.3, 11.0]}, "at_250_C": "By r²SCAN+rVV10, on Mo(110) the precursor binds by 4.8 eV and stays, and is assumed to be taken up at every collision, which is an upper limit, as any barrier on its way in is left out. On Mo(110) its bound state already has a bond far longer than in the gas, and so is partly reacted. On SiO₂ the precursor is taken up by reacting (O–H* + CoCp(CO)₂ → O–Co(CO)₂* + CpH), at under 10^-10 s⁻¹. On SiO₂ that reaction may have an easier way than the one that is given, so the rate may be too low. Its calculated uptake is at least tenfold faster on Mo(110) by all 3 methods."}, "run_times": {"about": "Measured hours of all the calculations that this pair draws on, most of which other records share. A card is a GPU.", "programs": ["dft", "dft", "PET-MAD-S 1.6.0", "dft-python", "simple-dftd3 1.7"], "r²SCAN+rVV10": {"core_hours": 1689.07}, "rev-vdW-DF2": {"core_hours": 40.93}, "optB88-vdW": {"core_hours": 44.46}, "HSE06-D3(BJ)": {"core_hours": 52.11, "card_hours": 0.04}, "ωB97M-V": {"core_hours": 272.55, "card_hours": 0.1}, "searches, and other runs": {"core_hours": 225.95, "card_hours": 0.15}}}